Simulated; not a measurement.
{"formula": "NiBi2", "space_group": "P-3m1", "property": "relaxed structure and formation energy", "method": {"name": "r²SCAN+rVV10", "program": "dft", "known_error": "On layered crystals in our tests, it missed measured formation enthalpies by 0.08 eV per atom and volumes by 1.9% on average. Its competing phases and elements may have used any of our builds. Put on one zero, their energies agreed within 0.13 meV per atom in nine of ten, but about one magnetic run in fifty ended in another state."}, "notes": ["A learned potential took the relaxation's first steps, and DFT finished it. No distortion of lower symmetry was looked for, except any that an order of spins or orbitals brings, so the crystal may be unstable against one.", "The values with spin–orbit coupling rest on a further run, with no atom moved. All the others leave it out. In our tests on four compounds of Pb, formation energies lay 0.12 eV per atom below measured enthalpies on average without the coupling, and 0.03 below with it.", "The hull is built from a list of measured and predicted phases of these elements, in the same method. Most of those were relaxed by a learned potential and then loosely by DFT, which in a few left the potential's cell as it was.", "In our tests the cohesive energies of 22 transition metals missed by 0.4 eV per atom on average, and a compound carries its elements' errors in proportion.", "Without spin–orbit coupling, which lowers free atoms of Tl, Pb, Bi and Po, the cohesive energy is too high.", "The states at the Fermi level are averaged over about 0.1 eV.", "The formation energy is relative to ferromagnetic fcc Ni and rhombohedral Bi."], "caution": "Some of these results are doubtful; see the notes after them.", "values": {"formation_energy_eV_per_atom": 0.027, "energy_above_hull_meV_per_atom": 30, "cohesive_energy_eV_per_atom": 3.31, "band_gap_eV": 0.0, "states_at_fermi_level_per_eV_per_atom": 0.48, "unenhanced_sommerfeld_coefficient_mJ_per_K2_per_mol_of_atoms": 1.14, "density_g_per_cm3": 10.8, "volume_Å3_per_atom": 24.43, "magnetic_order": "none", "formation_energy_with_spin_orbit_eV_per_atom": 0.068, "band_gap_with_spin_orbit_eV": 0.0, "states_at_fermi_level_with_spin_orbit_per_eV_per_atom": 0.54, "dimensions_of_bonding": 2, "is_polar": false, "nearest_neighbours_Å": {"Ni–Bi": 2.63}, "neighbours": {"Ni": "6 Bi at 2.63 Å [octahedron, angles 82 to 98°]", "Bi": "3 Ni at 2.63 Å [trigonal pyramid]"}, "shortest_distances_of_other_pairs_Å": {"Bi–Bi": 3.44, "Ni–Ni": 3.97}, "lowest_mixture_of_other_formulas": [{"formula": "Ni3Bi4", "space_group": "C2/m", "share_of_atoms": 0.778, "formation_energy_eV_per_atom": -0.001, "structure_is_from": "OQMD"}, {"formula": "Bi", "share_of_atoms": 0.222}], "energy_above_that_mixture_meV_per_atom": 28}, "structure": {"cell": {"a": 3.967, "c": 5.376}, "sites": [["Ni", "1a", 0, 0, 0], ["Bi", "2d", "1/3", "2/3", 0.2388]], "relaxed_in": "r²SCAN+rVV10", "before_relaxation": {"source": "a calculated one from the Alexandria database", "space_group": "P-3m1", "cell": {"a": 4.016, "c": 5.492}, "sites": [["Ni", "1a", 0, 0, 0], ["Bi", "2d", "1/3", "2/3", 0.2372]]}}, "notes_on_the_results": {"notes": ["The strongest bonds, judged by their lengths, form layers, and the shortest contact between those is Bi–Bi at 3.62 Å.", "The crystal lies 30 meV per atom above another structure of this formula, one built by analogy with a form of NiSb₂, in space group Pnnm. That structure has a formation energy of −0.003 eV per atom and 23.4 Å³ per atom, and is listed with 6 atoms in its primitive cell. On its own mesh of k-points, that structure's gap is zero in r²SCAN+rVV10.", "Another structure of this formula, a measured one (COD 4003075) in space group C2/m, lies 26 meV per atom below the crystal.", "No lower state came from starting with parallel or opposed spins."]}, "run_times": {"relaxation_and_ground_state": ["The learned potential PET-OMat, first guess at the structure, which DFT may not use (3 atoms): 9 s on 4 vCPUs (AMD EPYC).", "r²SCAN+rVV10 single point, 8 runs: from 6 s (3 atoms, 144 k-points, spin-polarised) to 11 s (6 atoms, 243 k-points, spin-polarised, light settings) on 4 vCPUs, summing to 63 s.", "r²SCAN+rVV10 single point, 2 runs (6 atoms, 288 k-points, spin-polarised, light settings): 6 to 7 s each on 16 vCPUs (AMD EPYC).", "r²SCAN+rVV10 relaxation (3 atoms, 486 k-points, 6 steps): 13 s on 4 vCPUs (Intel Xeon).", "r²SCAN+rVV10 relaxation (3 atoms, 3,468 k-points, 6 steps): 11 s on 16 vCPUs (AMD EPYC).", "r²SCAN+rVV10 single point with band energies (3 atoms, 800 k-points, bands at 377 k-points): 12 s on 4 vCPUs (Intel Xeon).", "r²SCAN+rVV10 single point with density of states (3 atoms, 2,304 k-points): 18 s on 4 vCPUs (Intel Xeon).", "r²SCAN+rVV10+SOC single point with density of states (3 atoms, 2,304 k-points): 8 s on 16 vCPUs (AMD EPYC).", "Together these used 16 vCPU-minutes."]}}